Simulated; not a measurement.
{"formula": "NpTeCl9", "space_group": "P-1", "property": "Mössbauer parameters", "of": {"nucleus": "237Np"}, "method": {"name": "r²SCAN+rVV10", "program": "dft", "known_error": "In our tests its isomer shifts missed 6 measured ones by 6 mm/s on average, of a range of 92."}, "notes": ["The parameters are for atoms at rest. They are calculated with harder PAW data than usual. Velocities are for the γ ray of 59.54 keV. The coupling is eQVzz, for the ground level's tabulated quadrupole moment Q of +3886 mb (Stone, IAEA, INDC(NDS)-0833, 2021).", "The isomer shift is against NpAl₂, from the density at the nucleus by a straight line that is fitted to the measured shifts of 6 sites. So few sites, of which only one is in a metal, make the known error itself unsure. The one of Np(VI) was missed by 16 mm/s when it was left out of the fit. We haven't compared this nucleus's calculated couplings with measured ones.", "Spin–orbit coupling is left out, which can move the gradients at and beside Np and Te. In our tests it moved some heavy elements' by next to nothing, and Bi's in Bi₂Se₃ by over half.", "The remaining notes are on the crystal's structure and ground state.", "The ground state's two gaps alone don't show whether spin–orbit coupling has inverted the bands.", "Where empty 5f levels set the gap, that in r²SCAN+rVV10 can be far narrower than a hybrid functional's, and we haven't tested it against measurement.", "With spin–orbit coupling a gap in r²SCAN+rVV10 is usually too narrow, unless the bands are inverted, so it needn't be nearer the real one than the gap without."], "caution": "The crystal's structure or ground state is in some doubt; see the notes after the results.", "values": {"sites": {"Np": {"isomer_shift_mm_per_s": -28, "quadrupole_coupling_mm_per_s": null}}}, "structure": {"cell": {"a": 6.414, "b": 9.447, "c": 11.403, "alpha": 105.9, "beta": 106.82, "gamma": 90.1}, "sites": [["Np", "2i", 0.1229, 0.268, 0.2116], ["Te", "2i", 0.3055, 0.311, 0.6728], ["Cl", "2i", 0.0447, 0.8037, 0.4339], ["Cl", "2i", 0.0263, 0.9653, 0.7764], ["Cl", "2i", 0.1551, 0.7542, 0.9937], ["Cl", "2i", 0.1333, 0.5973, 0.6676], ["Cl", "2i", 0.2601, 0.5189, 0.2024], ["Cl", "2i", 0.2797, 0.3496, 0.877], ["Cl", "2i", 0.3812, 0.1415, 0.1057], ["Cl", "2i", 0.412, 0.2986, 0.4277], ["Cl", "2i", 0.4776, 0.0935, 0.6682]], "relaxed_in": "r²SCAN+rVV10", "starting_structure": "a guess, made by putting other elements into another crystal's structure, and relaxing or resizing it with learned potentials"}, "ground_state": {"method": "r²SCAN+rVV10", "program": "dft", "energy_above_hull_meV_per_atom": 98, "magnetic_order": "none"}, "notes_on_the_results": {"notes": ["At Np the calculation gives a quadrupole coupling eQVzz of ±3.92 mm/s, from Vzz = ±2.00 and η = 0.99, with Vzz in 10²¹ V/m².", "No quadrupole coupling is given as a value, since the f shell may be partly filled, and this calculation can't be relied on for which of its orbitals are filled.", "The remaining notes are on the crystal's structure and ground state.", "Another structure of this formula, one built by analogy with a form of NbTeCl₉, in space group P-1 too but with its atoms arranged differently, lies 87 meV per atom below the crystal."]}, "run_times": {"this_property": ["r²SCAN+rVV10 single point with electric field gradients (22 atoms, 60 k-points, 800 eV cutoff): 4.2 min on 16 vCPUs (Intel Xeon)."]}}